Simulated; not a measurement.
{"formula": "K2NaPaO4", "space_group": "P2/m", "property": "band gap", "method": {"name": "HSE06, without phonons or spin–orbit coupling, but for the values that name the coupling", "program": "dft", "known_error": "In our three tests on gaps that end in an empty f level, HSE06 without spin–orbit coupling lay 0 to 1.1 eV above the measured optical gap."}, "notes": ["HSE06's band edges were sought on its k-mesh, at points where the ground state's bands lie at or near their edges, and where its own levels pointed to a narrower gap. So a place that symmetry doesn't fix is usually taken from those bands, and is only rough.", "The change that spin–orbit coupling makes to the gap is from HSE06 made self-consistent with it.", "Coordinates of k are in the reciprocal axes of the conventional cell.", "The remaining notes are on the crystal's structure and ground state.", "Few compounds of Pa have been made, so a missing competing phase is likelier than usual."], "values": {"band_gap_eV": 5.04, "gap_type": "indirect", "valence_top_at": "near k = (0.42, 0, 0.15)", "conduction_bottom_at": "zone-boundary point k = (0, 0, 0.5)", "least_direct_gap_eV": 5.12, "least_direct_gap_at": "zone-boundary point k = (0.5, 0, −0.5)", "band_gap_with_spin_orbit_eV": 4.91, "least_direct_gap_with_spin_orbit_eV": 4.97}, "structure": {"cell": {"a": 5.929, "b": 3.595, "c": 6.455, "beta": 107.58}, "sites": [["K", "1a", 0, 0, 0], ["K", "1e", 0.5, 0.5, 0], ["Na", "1f", 0, 0.5, 0.5], ["Pa", "1g", 0.5, 0, 0.5], ["O", "2m", 0.282, 0, 0.693], ["O", "2n", 0.294, 0.5, 0.311]], "relaxed_in": "r²SCAN", "starting_structure": "a calculated one from the Alexandria database"}, "ground_state": {"method": "r²SCAN", "program": "dft", "energy_above_hull_meV_per_atom": 13, "band_gap_eV": 3.43, "band_gap_with_spin_orbit_eV": 3.29, "magnetic_order": "none"}, "run_times": {"this_property": ["HSE06 single point with band energies, 2 runs (8 atoms): 22 s (45 k-points, bands at 3 k-points) and 38 s (48 k-points, bands at 7 k-points) on 16 vCPUs (AMD EPYC).", "HSE06+SOC single point with band energies (8 atoms, 45 k-points, bands at 3 k-points): 84 s on 16 vCPUs (AMD EPYC).", "Together these used 38 vCPU-minutes."]}}